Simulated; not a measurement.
{"formula": "C8H14N2O9Sr", "space_group": "C2/c", "property": "refractive index and optical absorption", "method": {"name": "r²SCAN+rVV10 by independent particles, moved to HSE06's gap, without excitons, local fields, phonons or spin–orbit coupling", "program": "dft", "known_error": "In our tests on 54 crystals with direct gaps over 1.2 eV, it missed the refractive index measured below the gap by 3% on average, while Abbe numbers were about a quarter too high, and absorption near the edge was often only half the measured."}, "notes": ["Local fields, which are strong in a molecule or a molecular ion, would lower the index most along its bonds, and can halve the birefringence, though they hardly changed a carbonate's.", "The onsets share the error of HSE06's gap. In our tests on 19 crystals other than halides to which it gave over 6 eV, HSE06 missed the measured gap, mostly an edge of absorption, by 0.65 eV on average, and was usually too narrow.", "Coordinates of k are in the reciprocal axes of the conventional cell.", "The remaining notes are on the crystal's structure and ground state.", "The gap in r²SCAN+rVV10 is typically 20 to 30% too narrow, by our tests."], "caution": "The crystal's structure or ground state is in some doubt; see the notes after the results.", "values": {"refractive_index_at_long_wavelengths": 1.61, "electronic_permittivity": 2.6, "refractive_index_at_589_nm": 1.63, "refractive_index_at_589_nm_by_polarisation": {"at 41° from c": 1.56, "along b": 1.65, "at 30° from a": 1.67}, "birefringence_at_long_wavelengths": 0.097, "birefringence_at_589_nm": 0.103, "abbe_number": 52, "onset_of_direct_absorption_at_1_per_μm_eV": 6.11, "onset_above_band_gap_eV": 0.07, "onset_of_direct_absorption_at_10_per_μm_eV": 6.22, "direct_absorption_at_589_nm_per_μm": 0, "efficiency_of_an_ideal_solar_cell_0.5_μm_thick_by_direct_absorption_percent": 0.0}, "structure": {"cell": {"a": 23.526, "b": 6.633, "c": 7.964, "beta": 100.95}, "sites": [["Sr", "4e", 0, 0.125, 0.25], ["C", "8f", 0.0912, 0.1765, 0.9411], ["C", "8f", 0.1375, 0.2603, 0.0839], ["C", "8f", 0.2142, 0.4284, 0.9738], ["C", "8f", 0.2267, 0.0767, 0.0717], ["O", "4e", 0, 0.5046, 0.25], ["O", "8f", 0.0406, 0.1687, 0.975], ["O", "8f", 0.0804, 0.2732, 0.4815], ["O", "8f", 0.1037, 0.1191, 0.8033], ["O", "8f", 0.1864, 0.4127, 0.446], ["N", "8f", 0.195, 0.2649, 0.0438], ["H", "8f", 0.011, 0.4066, 0.8474], ["H", "8f", 0.0873, 0.2227, 0.5986], ["H", "8f", 0.1175, 0.329, 0.4655], ["H", "8f", 0.1244, 0.4109, 0.1158], ["H", "8f", 0.1385, 0.1655, 0.1966], ["H", "8f", 0.2014, 0.0453, 0.5005], ["H", "8f", 0.2323, 0.0363, 0.2073]], "relaxed_in": "r²SCAN+rVV10", "starting_structure": "a measured one from the Crystallography Open Database"}, "ground_state": {"method": "r²SCAN+rVV10", "program": "dft", "energy_above_hull_meV_per_atom": 127, "magnetic_order": "none"}, "notes_on_the_results": {"notes": ["Every transition is moved up by 1.14 eV, which makes the least direct gap 6.06 eV, as in HSE06. That is also its band gap, to within 0.02 eV.", "The transition across r²SCAN+rVV10's least direct gap, at the zone-boundary point k = (1, 0, 0), is weak: its Kane energy 2|p|²/m is 0.11 eV, as a mean over polarisations. The first transition at that point whose mean Kane energy is 1 eV or more lies 0.28 eV higher.", "Some polarisation reaches 1 per μm at 6.07 eV, and at 6.27 eV all of them do, a spread of 0.20 eV. The first polarisation lies at 37° from a and the last at 46° from c, 89° apart.", "Up to 13 eV, the mean ε₂, smoothed by 0.1 eV, has peaks of 1.8 at 6.3 eV, 1.5 at 6.9 eV, 2.2 at 8.0 eV and 2.0 at 10.1 eV.", "The remaining notes are on the crystal's structure and ground state.", "Its volume ends 5% smaller than in the measured structure from which it began."]}, "run_times": {"this_property": ["HSE06 single point with band energies (68 atoms, 9 k-points, bands at 5 k-points): 31 s on 16 vCPUs (AMD EPYC).", "r²SCAN+rVV10 single point with independent-particle optics (68 atoms, 36 k-points, 285 bands, k·p interpolation between the k-points): 58 s on 16 vCPUs (AMD EPYC).", "r²SCAN+rVV10 single point with independent-particle optics (68 atoms, 36 k-points, 1 k-point for the optics, 116 empty bands): 38 s on 16 vCPUs (AMD EPYC).", "Together these used 34 vCPU-minutes."]}}